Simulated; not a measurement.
{"formula": "K2Tl(CO3)2", "space_group": "C2/m", "property": "relaxed structure and formation energy", "method": {"name": "r²SCAN", "program": "our DFT code", "known_error": "On oxides and halides in our tests, it missed measured formation enthalpies by 0.07 eV per atom and volumes by 1% on average. Its competing phases and elements may have used any of our builds. Put on one zero, their energies agreed within 0.13 meV per atom in nine of ten, but about one magnetic run in fifty ended in another state."}, "notes": ["A learned potential took the relaxation's first steps, and DFT finished it. No distortion of lower symmetry was looked for, except any that an order of spins or orbitals brings, so the crystal may be unstable against one.", "The values with spin–orbit coupling rest on a further run, with no atom moved. All the others leave it out. In our tests on six compounds, our DFT code and VASP differed by 0.01 eV per atom on average in the coupling's effect on the formation energy.", "The hull is built from a list of measured and predicted phases of these elements, in the same method. Most of those were relaxed by a learned potential and then loosely by DFT, which in a few left the potential's cell as it was.", "Without spin–orbit coupling, which lowers free atoms of Tl, Pb, Bi and Po, the cohesive energy is too high.", "The states at the Fermi level are averaged over about 0.1 eV.", "A label such as O1 counts that element's sites, in the structure's order.", "The formation energy is relative to bcc K, hcp Tl, graphite and O₂ molecules.", "Our list of phases has no other structure of this formula, so none was compared."], "values": {"formation_energy_eV_per_atom": -1.558, "energy_above_hull_meV_per_atom": 54, "cohesive_energy_eV_per_atom": 4.84, "band_gap_eV": 0.0, "states_at_fermi_level_per_eV_per_atom": 0.09, "unenhanced_sommerfeld_coefficient_mJ_per_K2_per_mol_of_atoms": 0.2, "density_g_per_cm3": 4.16, "volume_Å3_per_atom": 14.6, "magnetic_order": "none", "formation_energy_with_spin_orbit_eV_per_atom": -1.544, "band_gap_with_spin_orbit_eV": 0.0, "states_at_fermi_level_with_spin_orbit_per_eV_per_atom": 0.09, "dimensions_of_bonding": 3, "is_polar": false, "nearest_neighbours_Å": {"C–O": 1.26, "Tl–O": 2.44, "K–O": 2.75}, "neighbours": {"K": "9 O at 2.75 to 2.99 Å", "Tl": "6 O (4 at 2.44 and 2 at 2.79 Å)", "C": "3 O (1 at 1.26 and 2 at 1.31 Å)", "O1": "1 C at 1.26 Å, 1 Tl at 2.79 Å and 3 K (1 at 2.88 and 2 at 2.99 Å)", "O2": "1 C at 1.31 Å, 1 Tl at 2.44 Å (C–O–Tl 118°) and 3 K (1 at 2.75, 1 at 2.85 and 1 at 2.86 Å)"}, "shortest_distances_of_other_pairs_Å": {"K–C": 3.18, "K–K": 3.45, "K–Tl": 3.49}, "lowest_mixture_of_other_formulas": [{"formula": "KTl(CO3)2", "space_group": "R-3", "share_of_atoms": 0.455, "formation_energy_eV_per_atom": -1.455, "structure_is_by_analogy": true}, {"formula": "K2CO3", "space_group": "P2_1/c", "share_of_atoms": 0.409, "formation_energy_eV_per_atom": -1.914, "structure_is_from": "the Materials Project"}, {"formula": "Tl2CO3", "space_group": "C2/m", "share_of_atoms": 0.136, "formation_energy_eV_per_atom": -1.226, "structure_is_from": "the Materials Project"}], "energy_above_that_mixture_meV_per_atom": 54}, "structure": {"cell": {"a": 9.754, "b": 5.394, "c": 6.789, "beta": 115.93}, "sites": [["K", "4i", 0.1929, 0, 0.6721], ["Tl", "2a", 0, 0, 0], ["C", "4i", 0.4589, 0, 0.2382], ["O", "4i", 0.3152, 0, 0.1427], ["O", "8j", 0.0385, 0.2953, 0.2909]], "relaxed_in": "r²SCAN", "before_relaxation": {"source": "a calculated one from the Alexandria database", "space_group": "C2/m", "cell": {"a": 10.041, "b": 5.493, "c": 6.98, "beta": 116.19}, "sites": [["K", "4i", 0.1926, 0, 0.6751], ["Tl", "2a", 0, 0, 0], ["C", "4i", 0.4626, 0, 0.2356], ["O", "4i", 0.3218, 0, 0.1397], ["O", "8j", 0.0418, 0.2975, 0.2894]]}}, "notes_on_the_results": {"notes": ["Through its 6 O, Tl shares corners with 6 C. Through its 3 O, C shares corners with 3 Tl. That count leaves out K.", "No moments survive from a start with parallel spins.", "Its Fermi level lies about 0.7 eV below a gap of about 3.7 eV, with 1 hole between them for every 11 atoms."]}, "run_times": {"relaxation_and_ground_state": ["The learned potential PET-MAD, first guess at the structure, which DFT may not use (11 atoms): 11 s on 4 vCPUs (Intel Xeon).", "Our DFT code, r²SCAN single point, 3 runs (11 atoms): from 9 s (120 k-points, light settings) to 15 s (120 k-points, spin-polarised, light settings) on 4 vCPUs (Intel Xeon), summing to 35 s.", "Our DFT code, r²SCAN single point (11 atoms, 567 k-points): 15 s on 16 vCPUs (Intel Xeon).", "Our DFT code, r²SCAN relaxation (11 atoms, 245 k-points, 7 steps): 18 s on 16 vCPUs (Intel Xeon).", "Our DFT code, r²SCAN single point with band energies (11 atoms, 288 k-points, bands at 398 k-points): 13 s on 16 vCPUs (Intel Xeon).", "Our DFT code, r²SCAN single point with density of states (11 atoms, 135 k-points, 1,080-point k-mesh for the density of states): 13 s on 16 vCPUs (Intel Xeon).", "Our DFT code, r²SCAN+SOC single point with density of states (11 atoms, 135 k-points, 1,080-point k-mesh for the density of states): 31 s on 16 vCPUs (Intel Xeon).", "Together these used 27 vCPU-minutes."]}}